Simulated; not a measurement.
{"formula": "CdP2O6", "space_group": "P2_12_12_1", "property": "band gap", "method": {"name": "HSE06, without phonons or spin–orbit coupling, but for the values that name the coupling", "program": "dft", "known_error": "In our tests on crystals other than halides to which it gave 4 to 6 eV, HSE06 missed 14 measured band gaps by 0.4 eV on average, nearly always too narrow, and 28 edges of absorption by as much, either way."}, "notes": ["HSE06's band edges were sought on its k-mesh, at points where the ground state's bands lie at or near their edges, and where its own levels pointed to a narrower gap. So a place that symmetry doesn't fix is usually taken from those bands, and is only rough.", "Coordinates of k are in the reciprocal axes of the conventional cell."], "structure": {"cell": {"a": 7.387, "b": 7.466, "c": 8.51}, "sites": [["Cd", "4a", 0.0223, 0.1425, 0.2072], ["P", "4a", 0.1186, 0.5591, 0.6612], ["P", "4a", 0.1554, 0.163, 0.5955], ["O", "4a", 0.0062, 0.5586, 0.8209], ["O", "4a", 0.0409, 0.6849, 0.5436], ["O", "4a", 0.0817, 0.3627, 0.5991], ["O", "4a", 0.1637, 0.1015, 0.4309], ["O", "4a", 0.1736, 0.8533, 0.1892], ["O", "4a", 0.1856, 0.4209, 0.205]], "relaxed_in": "r²SCAN", "starting_structure": "a calculated one from the Materials Project"}, "values": {"band_gap_eV": 5.79, "gap_type": "indirect, but nearly direct", "valence_top_at": "near k = (0.43, 0, 0)", "conduction_bottom_at": "Γ", "least_direct_gap_eV": 5.81, "least_direct_gap_at": "Γ", "band_gap_with_spin_orbit_eV": 5.79}, "ground_state": {"method": "r²SCAN", "program": "dft", "energy_above_hull_meV_per_atom": 19, "band_gap_eV": 4.57, "magnetic_order": "none"}, "notes_on_the_results": {"notes": ["Spin–orbit coupling doesn't change the gap in r²SCAN on this structure, and so is taken not to change HSE06's.", "The remaining notes are on the crystal's structure and ground state.", "The crystal lies 19 meV per atom above another structure of this formula, one from the Materials Project in space group Pbca."]}, "run_times": {"this_property": ["HSE06 single point with band energies (36 atoms, 3×3×3 k-mesh, bands at 8 k-points): 43 s on 16 vCPUs (AMD EPYC).", "r²SCAN+SOC single point with band energies (36 atoms, 3×3×3 k-mesh, with a search for the band edges over many further k-points): 3.0 min on 16 vCPUs (Intel Xeon).", "Together these used 60 vCPU-minutes.", "Of these, the runs added for a study of the band edges with spin–orbit coupling (methods run: r²SCAN+SOC) used 48 vCPU-minutes.", "A calculation may also rest on runs that weren't added for it."]}}